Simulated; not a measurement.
{"formula": "AgHg2InTe4", "space_group": "I-42m", "property": "surface energy and work function", "of": {"face": "(1 0 1)", "termination": "half a plane of Ag, with Te at 0.73 Å beneath it as cut"}, "method": {"name": "r²SCAN+rVV10 on a slab", "program": "dft"}, "notes": ["The cut leaves half of one plane on each side, and a face that ends in a whole plane can have very different values.", "The cut breaks 4.3 Ag–Te (2.77 Å) and 4.3 Hg–Te (2.83 Å) bonds per nm², for the two new faces together.", "The slab is bare and stoichiometric. A learned potential (PET-OMat) chose its cut and starting positions, from which r²SCAN+rVV10 relaxed it.", "The values leave out spin–orbit coupling.", "The remaining notes are on the crystal's structure and ground state.", "r²SCAN+rVV10 puts Cu's and Ag's filled d levels too high, so such a compound's gap is typically 0.6 to 1.1 eV too narrow, and can close."], "caution": "Some of these results are doubtful; see the notes after them.", "values": {"surface_energy_J_per_m2": null, "work_function_eV": null}, "structure": {"cell": {"a": 6.5, "c": 12.903}, "sites": [["Ag", "2a", 0, 0, 0], ["Hg", "4d", 0, 0.5, 0.25], ["In", "2b", 0, 0, 0.5], ["Te", "8i", 0.2475, 0.2475, 0.1223]], "relaxed_in": "r²SCAN+rVV10", "starting_structure": "a calculated one, made by putting other elements into a structure from the Materials Project or the Crystallography Open Database and relaxing it with the learned potential PET-OMat", "slab": {"atoms": 48, "thickness_A": 17.4, "surface_cell": {"a": 6.5, "b": 14.45, "gamma": 90.0}}}, "ground_state": {"method": "r²SCAN+rVV10", "program": "dft", "energy_above_hull_meV_per_atom": 1, "magnetic_order": "none"}, "notes_on_the_results": {"notes": ["More than 3.5 Å below the face, neighbouring atoms move 0.6 Å against each other as the slab relaxes, so it may no longer be a piece of this crystal. So its figures are unreliable, and none is given as a value."], "on_the_method": {"known_error": "None applies, since it gives no value."}}, "run_times": {"this_property": ["The learned potential PET-OMat, first guess at the structure, which DFT may not use (8 atoms): 7 s on 4 vCPUs (AMD EPYC).", "The learned potential PET-OMat, screening and relaxations of candidate slabs, 3 runs (at most 112 atoms): from 31 s (1 face) to 3.9 min (13 faces) on 16 vCPUs (AMD EPYC), summing to 6.1 min.", "r²SCAN+rVV10 relaxation in a fixed cell, 4 runs (cell with vacuum): from 35 s (16 atoms, 36 k-points, 6 steps) to 3.5 min (48 atoms, 18 k-points, 8 steps) on 16 vCPUs (AMD EPYC), summing to 7.5 min.", "r²SCAN+rVV10 single point, 7 runs: from 28 s (16 atoms, 81 k-points, cell with vacuum) to 1.9 min (48 atoms, 36 k-points, cell with vacuum) on 16 vCPUs (AMD EPYC), summing to 7.3 min.", "r²SCAN+rVV10 single point with band energies, 3 runs (cell with vacuum): from 28 s (16 atoms, 81 k-points, bands at 16 k-points) to 1.8 min (24 atoms, 49 k-points, bands at 20 k-points) on 16 vCPUs (AMD EPYC), summing to 3.5 min.", "Together these used 6.5 vCPU-hours.", "These runs were for 4 cuts of its faces together."]}}